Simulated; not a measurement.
{"property": "hyperfine couplings of a paramagnetic defect, as ESR and ENDOR would see them", "host": "4H-SiC", "formula": "SiC", "defect": "S on a site of C next to vanadium (V, which isn't a vacancy) on a site of Si", "symbol": "S_C–V_Si", "charge": 1, "spin_S": "1", "lies_on": "the quasi-cubic site of C and the quasi-cubic site of Si", "method": "Every coupling is calculated by DFT, and not measured, in the plane-wave PAW program VASP 6.6.1 (a patched build), with the tensors as in Szász, Hornos, Marsman and Gali (Phys. Rev. B 88, 075202). Each is under its method's name: the screened hybrid HSE06; DD-PBE0, an unscreened hybrid with a share of 1/ε∞ = 0.151 of exact exchange (with ε∞ from r²SCAN in our DFT code); the meta-GGA r²SCAN; or the GGA PBEsol. With less exact exchange a trapped carrier tends to spread further. The cell has 160 sites, on r²SCAN's lattice from our DFT code, with the Γ point alone, a cutoff of 400 eV and the PAW files C, S_GW, Si_GW and V_pv. The starting structure and the spin came from an earlier search over sites, shapes and spins, in r²SCAN and HSE06 in our DFT code. HSE06 relaxed it at that spin, aiming at forces under 0.05 eV/Å. Each method was then made self-consistent at that one structure and spin, from HSE06's orbitals. To show the one k-point's error, which is probably smaller in the hybrids, PBEsol was also run on a 2×2×2 Monkhorst–Pack mesh. The contact term includes VASP's perturbative term for the core's polarisation at C and V, which VASP finds with a GGA's potential in every method. It leaves out the frozen core's polarisation at S and Si. No zero-field splitting is given, since this method can't give one for spins on heavier atoms or on separate anions. The calculation is scalar-relativistic, with no spin–orbit coupling, and so has no g shift and no orbital term. It has no vibrations either. Nuclear spins, moments and abundances are from EasySpin's table, after Stone (IAEA INDC(NDS)-0658 and 0650). For V the quadrupole moment is from Stone's later table (INDC(NDS)-0833).", "lab_check": "For transition-metal guests' own nuclei, the method missed its check against 28 measured couplings: HSE06's median error in a coupling's size was 39%, with 8 within 30%. DD-PBE0's was 39%, r²SCAN's 51% and PBEsol's 48%. Even the 16 d³ and d⁵ ions of V to Fe, which have little orbital moment, were all too small in size in HSE06, by 30 to 57%. The 5 d⁷ and d⁸ ions of Co, Ni and Cu, whose orbital term is left out, were all too large, by 15 to 216%. For nuclei other than transition-metal guests' own, the method passed its check against 73 measured couplings of 45 centres: HSE06's median error in a coupling's size was 7%, with 65 within 30%. DD-PBE0's was 7%, r²SCAN's 10% and PBEsol's 19%. HSE06's median error in 16 measured quadrupole couplings' sizes was 8%, and 58 of 71 centres had the point group of their source's model. Signs weren't checked, and many of the measured values were read from abstracts or from others' tables. Another 8 measured centres have no finished calculation.", "known_error": "In tests in HSE06 on a few centres, the largest coupling of the atom with the most spin changed by up to 7% in a cell twice as large (5 centres, in SiC, AlN, Si₃N₄ and HfO₂), by up to 3% with a higher cutoff and finer grids (9 centres), and by under 1% when relaxed further (10). In the first two of those tests, weaker couplings changed by up to 11% and 6%. All of those were at the Γ point. For five more centres in smaller cells of InGaZnO₄, In₂O₃ and ZnO, three of them at a mean-value point, the higher cutoff and finer grids changed none by over 4%. In narrower gaps the spin reaches further, and the errors are larger: for Se⁺ in Si, in PBEsol, 512 sites on a mesh changed the nearest Si's coupling by about 20%, and a weaker one by over a factor of two. Each PAW file was tested on a few small radicals or free ions, against all-electron X2C in PySCF in the same functional, with the coupling's operator by our own code. Each isotope below has VASP's error in a for the worst test with s-like spin, and for the worst with pure p or d spin, whose a comes from polarisation alone, where there was such a test. Those errors are percentages of the all-electron HSE06 value, and a positive one lies on the side away from zero. With p or d spin, much of r²SCAN's and PBEsol's difference from HSE06 in a is this error in the core's treatment, so b and the atoms' spins compare the functionals more fairly. The field gradients weren't tested in that way. Quadrupole couplings of B, Zn, Ga, Ge and In may be somewhat off. Searching 61 defects again, with three times the random moves, found a lower state at 7 of their 183 stable charges (4%).", "definitions": "Couplings are for H = S·A·I, with the state's whole spin S, and include the sign of the isotope's magnetic moment. The isotropic part a is the contact term. The axial part b is half of the dipolar principal value of largest size, so an axial tensor has a + 2b along its axis and a − b across it. At g = 2, 28.0 MHz splits a line by 1 mT. Vzz is the electric field gradient's principal value of largest size, and η is |Vxx − Vyy|/|Vzz|. In the methods other than HSE06, b and Vzz are from the principal values whose axes lie nearest to HSE06's. An atom's spin is the net spin, in electrons, of all the space that is nearer to it than to any other atom, so a vacancy's is shared among its neighbours. The parts by angular momentum are those within its PAW sphere, which misses much of a diffuse orbital and can take in some of a neighbour's. Places are in Å from the defect's middle. They and the axes are in the Cartesian frame of the primitive cell below. A small v is a vacancy.", "notes": ["Spin lies in the d shell of V. Except in high-spin d⁵ and octahedral d³, the missing orbital term can change its couplings by up to a factor of three, or even their sign."], "structure_in_HSE06": {"in_words": "One S lies on a 4-fold site of C, with 3 Si at 2.18 Å and 1 V at 2.31 Å. One V lies 0.56 Å from a 4-fold site of Si, with 4 C at 1.98 to 2.48 Å and 1 S at 2.31 Å. Those two atoms are 2.31 Å apart.", "atoms_as_element_x_y_z_spin": ["S 0.00 0.00 1.15 0.03", "V 0.00 0.00 -1.15 1.79", "C 0.00 -1.98 -1.28 0.00", "C -1.71 0.99 -1.28 0.00", "C 1.72 0.99 -1.28 0.00", "Si 0.00 2.01 1.99 0.01", "Si 1.74 -1.00 2.00 0.01", "Si -1.74 -1.01 1.99 0.01", "C 0.00 0.00 -3.63 0.02"]}, "spin_on_all_atoms_by_element": {"HSE06": {"C": 0.06, "S": 0.03, "Si": 0.12, "V": 1.79}, "DD-PBE0": {"C": 0.09, "S": 0.04, "Si": 0.15, "V": 1.72}, "r²SCAN": {"C": 0.09, "S": 0.04, "Si": 0.16, "V": 1.71}, "PBEsol": {"C": 0.17, "S": 0.06, "Si": 0.22, "V": 1.56}, "PBEsol on the mesh": {"C": 0.17, "S": 0.06, "Si": 0.21, "V": 1.56}}, "isotopes": {"⁵¹V": {"I": "7/2", "γ/2π_MHz/T": 11.213, "Q_barn": -0.052, "natural_abundance_percent": 99.75, "tests_on_radicals": {"with pure d spin": {"all_electron_a_in_HSE06_MHz": -278, "VASP's_error_percent": {"HSE06": 1, "PBEsol": 5}}}}, "³³S": {"I": "3/2", "γ/2π_MHz/T": 3.272, "Q_barn": -0.0678, "natural_abundance_percent": 0.76, "tests_on_radicals": {"with s-like spin": {"all_electron_a_in_HSE06_MHz": 230, "VASP's_error_percent": {"HSE06": 1, "r²SCAN": -3, "PBEsol": 3}}, "with pure p spin": {"all_electron_a_in_HSE06_MHz": 34.3, "VASP's_error_percent": {"HSE06": -1, "r²SCAN": -18, "PBEsol": 18}}, "VASP's_error_in_b_in_HSE06_percent": 0}}, "²⁹Si": {"I": "1/2", "γ/2π_MHz/T": -8.465, "natural_abundance_percent": 4.6832, "tests_on_radicals": {"with s-like spin": {"all_electron_a_in_HSE06_MHz": -416, "VASP's_error_percent": {"HSE06": 1, "r²SCAN": -5, "PBEsol": 2}}, "with pure p spin": {"all_electron_a_in_HSE06_MHz": -145, "VASP's_error_percent": {"HSE06": 3, "r²SCAN": -15, "PBEsol": 8}}, "VASP's_error_in_b_in_HSE06_percent": -1}}, "¹³C": {"I": "1/2", "γ/2π_MHz/T": 10.708, "natural_abundance_percent": 1.07, "tests_on_radicals": {"with s-like spin": {"all_electron_a_in_HSE06_MHz": 288, "VASP's_error_percent": {"HSE06": 1, "r²SCAN": 9, "PBEsol": 5}}, "with pure p spin": {"all_electron_a_in_HSE06_MHz": 83.2, "VASP's_error_percent": {"HSE06": 5, "r²SCAN": 40, "PBEsol": 19}}, "VASP's_error_in_b_in_HSE06_percent": 3}}}, "about_the_shells": "No symmetry was imposed on the runs. The approximate point group has those of the crystal's operations that keep the nearby atoms within 0.07 Å (0.2 Å in a flexible network, if its bonds match), and the main spins and their couplings within 15%, in HSE06 or on a mesh if one was run. Spins and tensors are averaged over it, since the supercell and its k-point often have less symmetry than the defect. Where they split like nuclei by more than that, the group found is too low. A shell is the nuclei of one element that lie about as far from the defect's middle and whose principal values match within about 5% of the largest, by symmetry or by chance. Its values are their mean, and its place, neighbours and axis are those of one of them. Only the defect's own atoms, those with the most spin and the most strongly coupled are given, and none that lies nearly as close to the defect's image in the next cell. The values are for one frozen structure, whose spin can be gathered on fewer atoms than ESR finds. A real centre that hops or tunnels between like distortions shows their average, and one on another of the host's sites may differ.", "approximate_point_group": "C3v", "shells": [{"nucleus": "⁵¹V", "count": 1, "role": "the defect's own and the one with the most spin in HSE06", "place_Å": "0.00 0.00 -1.15", "neighbours": "4 C at 1.98 to 2.48 Å and 1 S at 2.31 Å", "spin_on_each_atom": {"HSE06": 1.79, "DD-PBE0": 1.722, "r²SCAN": 1.706, "PBEsol": 1.557, "PBEsol on the mesh": 1.559}, "spin_in_its_sphere_in_HSE06": {"s": 0.014, "p": 0.006, "d": 1.716}, "isotropic_a_MHz": {"HSE06": -94.5, "DD-PBE0": -89.6, "PBEsol": -83.3, "PBEsol on the mesh": -83.9}, "core's_part_of_a_in_HSE06_MHz": -220, "axial_b_MHz": {"HSE06": 41.4, "DD-PBE0": 39.2, "r²SCAN": 36.3, "PBEsol": 34.2, "PBEsol on the mesh": 34.5}, "principal_values_in_HSE06_MHz": [-136, -136, -11.7], "axis_of_b_in_HSE06": "0.00 0.00 1.00", "quadrupole_coupling_eQVzz/h_MHz": {"HSE06": -2.06, "DD-PBE0": -2.73, "r²SCAN": -2.99, "PBEsol": -4.13, "PBEsol on the mesh": -4.08}, "η_in_HSE06": 0.0}, {"nucleus": "³³S", "count": 1, "role": "the defect's own", "place_Å": "0.00 0.00 1.15", "from_the_nearest_atom_with_the_most_spin_Å": 2.31, "neighbours": "3 Si at 2.18 Å and 1 V at 2.31 Å", "spin_on_each_atom": {"HSE06": 0.031, "DD-PBE0": 0.04, "r²SCAN": 0.044, "PBEsol": 0.058, "PBEsol on the mesh": 0.057}, "spin_in_its_sphere_in_HSE06": {"s": -0.004, "p": -0.018, "d": 0.017}, "isotropic_a_MHz": {"HSE06": -10.6, "DD-PBE0": -10.3, "r²SCAN": -9.67, "PBEsol": -9.86, "PBEsol on the mesh": -9.83}, "axial_b_MHz": {"HSE06": -0.32, "DD-PBE0": -0.31, "r²SCAN": -0.15, "PBEsol": -0.35, "PBEsol on the mesh": -0.36}, "principal_values_in_HSE06_MHz": [-11.3, -10.3, -10.3], "axis_of_b_in_HSE06": "0.00 0.00 1.00", "quadrupole_coupling_eQVzz/h_MHz": {"HSE06": 7.49, "DD-PBE0": 7.1, "r²SCAN": 7.17, "PBEsol": 6.01, "PBEsol on the mesh": 6.5}, "η_in_HSE06": 0.0}, {"nucleus": "²⁹Si", "count": 3, "place_Å": "0.00 -1.86 -3.13", "from_the_nearest_atom_with_the_most_spin_Å": 2.71, "neighbours": "4 C at 1.85 to 1.93 Å", "spin_on_each_atom": {"HSE06": 0.016, "DD-PBE0": 0.019, "r²SCAN": 0.018, "PBEsol": 0.025, "PBEsol on the mesh": 0.025}, "spin_in_its_sphere_in_HSE06": {"s": 0.004, "p": 0.001, "d": 0.005}, "isotropic_a_MHz": {"HSE06": -17.8, "DD-PBE0": -18.6, "r²SCAN": -18.6, "PBEsol": -20.9, "PBEsol on the mesh": -20.1}, "axial_b_MHz": {"HSE06": -0.84, "DD-PBE0": -0.84, "r²SCAN": -0.86, "PBEsol": -0.83, "PBEsol on the mesh": -0.85}, "principal_values_in_HSE06_MHz": [-19.5, -17.3, -16.6], "axis_of_b_in_HSE06": "0.00 -0.02 1.00"}, {"nucleus": "¹³C", "count": 3, "place_Å": "0.00 -1.98 -1.28", "from_the_nearest_atom_with_the_most_spin_Å": 1.98, "neighbours": "3 Si at 1.84 to 1.85 Å and 1 V at 1.98 Å", "spin_on_each_atom": {"HSE06": 0.001, "DD-PBE0": 0.007, "r²SCAN": 0.004, "PBEsol": 0.019, "PBEsol on the mesh": 0.019}, "spin_in_its_sphere_in_HSE06": {"s": -0.003, "p": -0.015}, "isotropic_a_MHz": {"HSE06": -10.7, "DD-PBE0": -9.9, "r²SCAN": -8.82, "PBEsol": -8.65, "PBEsol on the mesh": -8.65}, "core's_part_of_a_in_HSE06_MHz": 1.27, "axial_b_MHz": {"HSE06": 1.55, "DD-PBE0": 1.6, "r²SCAN": 1.73, "PBEsol": 1.73, "PBEsol on the mesh": 1.75}, "principal_values_in_HSE06_MHz": [-12.9, -11.6, -7.58], "axis_of_b_in_HSE06": "0.00 -0.15 0.99"}, {"nucleus": "²⁹Si", "count": 6, "place_Å": "-1.55 -2.70 -0.61", "from_the_nearest_atom_with_the_most_spin_Å": 3.16, "neighbours": "4 C at 1.84 to 1.90 Å", "spin_on_each_atom": {"HSE06": 0.005, "DD-PBE0": 0.006, "r²SCAN": 0.007, "PBEsol": 0.009, "PBEsol on the mesh": 0.009}, "spin_in_its_sphere_in_HSE06": {"s": 0.001, "p": 0.002}, "isotropic_a_MHz": {"HSE06": -5.82, "DD-PBE0": -6.01, "r²SCAN": -7.16, "PBEsol": -6.34, "PBEsol on the mesh": -6.1}, "axial_b_MHz": {"HSE06": -0.55, "DD-PBE0": -0.54, "r²SCAN": -0.55, "PBEsol": -0.51, "PBEsol on the mesh": -0.51}, "principal_values_in_HSE06_MHz": [-6.93, -5.52, -5.02], "axis_of_b_in_HSE06": "0.77 0.64 0.02"}, {"nucleus": "²⁹Si", "count": 3, "place_Å": "0.00 2.01 1.99", "from_the_nearest_atom_with_the_most_spin_Å": 3.73, "neighbours": "3 C at 1.84 to 1.85 Å and 1 S at 2.18 Å", "spin_on_each_atom": {"HSE06": 0.009, "DD-PBE0": 0.011, "r²SCAN": 0.013, "PBEsol": 0.016, "PBEsol on the mesh": 0.016}, "spin_in_its_sphere_in_HSE06": {"s": 0.001, "p": 0.004, "d": 0.001}, "isotropic_a_MHz": {"HSE06": -5.13, "DD-PBE0": -6.8, "r²SCAN": -8.69, "PBEsol": -10.5, "PBEsol on the mesh": -10.5}, "axial_b_MHz": {"HSE06": -0.8, "DD-PBE0": -0.88, "r²SCAN": -0.96, "PBEsol": -1.02, "PBEsol on the mesh": -1.0}, "principal_values_in_HSE06_MHz": [-6.74, -4.4, -4.25], "axis_of_b_in_HSE06": "0.00 0.87 0.50"}, {"nucleus": "¹³C", "count": 6, "place_Å": "-1.56 -2.68 -3.76", "from_the_nearest_atom_with_the_most_spin_Å": 4.05, "neighbours": "4 Si at 1.87 to 1.89 Å", "spin_on_each_atom": {"HSE06": 0.006, "DD-PBE0": 0.007, "r²SCAN": 0.007, "PBEsol": 0.008, "PBEsol on the mesh": 0.008}, "spin_in_its_sphere_in_HSE06": {"s": 0.001, "p": 0.003}, "isotropic_a_MHz": {"HSE06": 2.89, "DD-PBE0": 3.25, "r²SCAN": 3.75, "PBEsol": 4.29, "PBEsol on the mesh": 4.14}, "core's_part_of_a_in_HSE06_MHz": -0.24, "axial_b_MHz": {"HSE06": 0.49, "DD-PBE0": 0.5, "r²SCAN": 0.51, "PBEsol": 0.54, "PBEsol on the mesh": 0.55}, "principal_values_in_HSE06_MHz": [3.86, 2.47, 2.33], "axis_of_b_in_HSE06": "0.62 0.51 0.60"}, {"nucleus": "¹³C", "count": 1, "place_Å": "0.00 0.00 -3.63", "from_the_nearest_atom_with_the_most_spin_Å": 2.48, "neighbours": "4 Si at 1.93 to 1.95 Å and 1 V at 2.48 Å", "spin_on_each_atom": {"HSE06": 0.016, "DD-PBE0": 0.018, "r²SCAN": 0.02, "PBEsol": 0.022, "PBEsol on the mesh": 0.021}, "spin_in_its_sphere_in_HSE06": {"s": -0.001, "p": 0.005}, "isotropic_a_MHz": {"HSE06": -2.91, "DD-PBE0": -2.85, "r²SCAN": -0.49, "PBEsol": -3.05, "PBEsol on the mesh": -3.1}, "core's_part_of_a_in_HSE06_MHz": -0.64, "axial_b_MHz": {"HSE06": 0.28, "DD-PBE0": 0.21, "r²SCAN": 0.31, "PBEsol": 0.08, "PBEsol on the mesh": 0.1}, "principal_values_in_HSE06_MHz": [-3.2, -3.2, -2.34], "axis_of_b_in_HSE06": "0.00 0.00 1.00"}], "agreement_between_methods": {"about": "Each is against HSE06. The overlap is 1 − Σ|s − s′|/Σ(|s| + |s′|) over all atoms, and is 1 where their spins are the same. The counts and the mean are over the shells above that have a principal value of 5 MHz or more in HSE06, and the mean is of the changes' sizes, in the principal value whose axis lies nearest to that of HSE06's largest.", "DD-PBE0": {"overlap_of_the_atoms'_spins": 0.97, "shells_with_the_same_sign_of_a": "6 of 6", "same_strongest_shell": true, "mean_change_in_the_largest_principal_value_percent": 8}, "r²SCAN": {"overlap_of_the_atoms'_spins": 0.96, "shells_with_the_same_sign_of_a": "6 of 6", "same_strongest_shell": true, "mean_change_in_the_largest_principal_value_percent": 25}, "PBEsol": {"overlap_of_the_atoms'_spins": 0.89, "shells_with_the_same_sign_of_a": "6 of 6", "same_strongest_shell": true, "mean_change_in_the_largest_principal_value_percent": 24}}, "host_crystal": {"space_group": "P6_3mc", "primitive_cell_Å": ["3.0779 0.0000 0.0000", "-1.5390 2.6655 0.0000", "0.0000 0.0000 10.0772"], "supercell_matrix": [[0, 4, 0], [2, -1, -1], [-5, -2, 0]], "nearest_image_Å": 12.3}, "run_times": ["a rough start in PBEsol or PBEsol+U, an HSE06 relaxation, and the couplings in HSE06 and then in the three other methods, and in PBEsol on a mesh, in VASP (160 atoms): 3,906 s on 16 vCPUs (AMD EPYC)."]}